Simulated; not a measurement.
{"material": "amorphous Mo₇₀B₃₀", "family": "amorphous metals", "design": {"base": "Mo", "second": "B", "second_percent": 30, "third": null, "third_percent": 0, "fourth": null, "fourth_percent": 0}, "nominal_atomic_percent": {"B": 30.0, "Mo": 70.0}, "method": "One cell of this glass, which learned potentials quenched from the melt and DFT then relaxed. One cell's values scatter about the glass's. So fast a quench leaves more disorder than a real glass has, and the composition may really crystallise or unmix. VASP then calculated the cells in r²SCAN at one k-point, without spin. A cell counts as relaxed if no force is over 0.15 eV/Å. For the moduli, our DFT code relaxed the atoms of this cell further, to a tolerance of 0.01 eV/Å, in r²SCAN at one k-point, at VASP's volume and with spin treated as in VASP. No atom moved by more than 0.05 Å. Our DFT code then relaxed the atoms again under each of six strains, at ±1%. A cell gives no moduli if an atom then moves by over 0.15 Å. One k-point is coarse for a metal, so a finer mesh could move the moduli either way. The moduli are Voigt's averages, an upper bound. Neighbours are counted within the mean of their solid-angle shells (but within 0.4 Å of the sum of their covalent radii for a pair of B or P with B, Si, P or Ge), and their means are over the atoms. The mean bond length averages each kind of bond's median. The formation energy is from the elements' crystals and molecules, whose runs had their own cutoff and k-meshes, with no correction.", "check_against_measurements": {"summary": "Against measurements on amorphous metals, this method's mean error, and its root-mean-square error in a change, were: density 3% high and 9% (31 cases); Young's modulus 9% low and 17% (58 cases, and 2 with no value). Over amorphous materials of all sorts, they were 1% high and 2% for 50 bond lengths, and 1% high and 13% for 53 coordination numbers. No formation energy or thermal conductivity was compared. Magnetisations were compared almost only for alloys rich in Fe, Co and Ni. The spins start parallel, so a dilute alloy can keep a moment here and really be no ferromagnet, as Co₄₅Y₅₅ did, with 0.12 T. Moduli for which DFT relaxed the atoms under strain, as here, weren't compared with measurements. In those that were, a learned potential proposed how the atoms shift, which relaxes them less fully, and so gives stiffer values. So this record's method is probably further below measured moduli, on average, than that comparison shows.", "properties": {"density": {"bar": "missed, with an error in a change of 9%, against a bar of 5.5% and 80% for predicting no change", "least_change_taken_as_resolved": "10%"}, "Young's modulus": {"bar": "unchecked", "least_change_taken_as_resolved": "22%"}}}, "known_limit": "The mean bond length averages each kind of bond's median length, by their numbers. So it isn't a true mean, and can't show a tail of long bonds.", "atoms_in_the_cell": {"B": 30, "Mo": 70}, "density_g_per_cm3": 8.978, "youngs_modulus_gpa": 217.565, "mean_coordination": 11.7, "mean_bond_length_angstrom": 2.651, "formation_energy_ev_per_atom": -0.003, "bulk_modulus_gpa": 257.719, "shear_modulus_gpa": 80.028, "failures": [], "structure_from_the_learned_potential": {"cubic_cell_side_angstrom": 10.926, "positions_angstrom": {"B": [[7.137, 10.482, 6.929], [9.947, 4.398, 8.288], [10.725, 6.562, 4.497], [5.4, 9.999, 7.787], [1.343, 2.12, 4.692], [2.301, 0.607, 5.139], [9.149, 0.756, 8.863], [4.612, 8.502, 7.243], [1.042, 0.882, 10.402], [1.034, 10.546, 0.896], [4.94, 10.209, 3.292], [4.656, 0.084, 9.091], [8.701, 8.598, 9.422], [2.635, 7.682, 3.132], [7.033, 8.172, 4.683], [2.052, 5.959, 8.541], [6.82, 5.97, 8.241], [3.932, 0.355, 2.406], [4.717, 7.624, 0.683], [1.142, 2.764, 2.768], [1.833, 4.305, 2.258], [6.959, 2.684, 6.744], [4.199, 5.526, 4.53], [8.239, 1.18, 2.859], [0.941, 9.684, 7.538], [6.44, 3.625, 10.479], [5.733, 3.345, 1.184], [7.235, 5.174, 4.953], [1.785, 5.134, 0.728], [7.076, 6.59, 3.973]], "Mo": [[9.177, 6.51, 0.571], [9.168, 7.846, 3.148], [5.513, 9.699, 5.491], [4.947, 7.773, 3.455], [6.016, 1.456, 2.399], [6.886, 8.271, 7.555], [5.387, 3.616, 5.51], [0.243, 7.925, 8.981], [2.942, 9.422, 4.61], [9.447, 9.736, 7.641], [8.144, 4.459, 6.864], [9.071, 6.67, 8.285], [0.248, 5.392, 10.028], [3.515, 5.915, 2.067], [9.881, 10.36, 2.429], [10.097, 10.399, 10.312], [8.589, 9.764, 5.206], [3.24, 0.443, 0.282], [4.449, 8.915, 9.57], [3.684, 2.741, 1.857], [5.59, 9.783, 0.985], [7.543, 2.324, 9.026], [10.67, 2.94, 6.367], [5.889, 4.75, 3.077], [2.443, 7.864, 7.39], [0.688, 8.808, 3.564], [2.188, 6.58, 4.885], [6.746, 7.535, 10.097], [10.073, 2.614, 9.792], [2.721, 2.353, 6.524], [5.623, 4.023, 8.279], [5.647, 6.521, 5.911], [5.498, 1.698, 10.443], [7.189, 9.878, 3.028], [1.892, 9.795, 9.681], [1.602, 2.884, 0.326], [0.159, 8.355, 0.712], [7.936, 0.683, 0.655], [10.545, 4.167, 1.531], [5.348, 5.333, 0.206], [0.511, 0.872, 8.142], [7.087, 10.464, 9.292], [7.895, 3.074, 4.318], [3.021, 3.754, 4.097], [0.322, 5.757, 6.869], [4.234, 1.179, 4.558], [8.702, 1.305, 6.788], [2.568, 7.043, 10.559], [0.1, 8.252, 6.035], [2.911, 9.029, 1.534], [0.473, 4.389, 4.287], [3.168, 10.492, 7.128], [10.448, 1.538, 1.265], [3.035, 1.703, 9.016], [4.557, 6.503, 8.539], [8.639, 6.914, 5.685], [10.142, 1.918, 3.874], [8.186, 4.773, 9.816], [6.845, 0.95, 4.94], [7.928, 3.324, 1.311], [3.207, 4.448, 9.911], [1.297, 3.706, 8.294], [6.821, 6.999, 1.78], [3.26, 5.0, 6.752], [8.294, 9.02, 0.694], [5.446, 1.23, 7.316], [1.755, 0.619, 2.9], [0.749, 6.448, 2.291], [8.912, 5.297, 3.315], [0.348, 0.049, 5.602]]}}, "structure_relaxed_by_dft": {"cubic_cell_side_angstrom": 10.92, "positions_angstrom": {"B": [[7.069, 10.431, 6.903], [9.965, 4.432, 8.283], [10.734, 6.577, 4.478], [5.368, 9.959, 7.757], [1.299, 2.126, 4.64], [2.229, 0.656, 5.101], [9.133, 0.726, 8.87], [4.652, 8.42, 7.254], [1.088, 0.887, 10.352], [1.071, 10.526, 0.844], [5.036, 10.312, 3.394], [4.559, 0.046, 9.05], [8.701, 8.605, 9.426], [2.59, 7.67, 3.124], [7.051, 8.137, 4.491], [2.01, 5.995, 8.507], [6.821, 5.891, 8.37], [3.881, 0.26, 2.474], [4.738, 7.648, 0.739], [1.176, 2.768, 2.776], [1.838, 4.312, 2.235], [6.926, 2.68, 6.78], [4.223, 5.611, 4.505], [8.186, 1.192, 2.86], [0.925, 9.7, 7.559], [6.492, 3.598, 10.538], [5.755, 3.328, 1.219], [7.267, 5.161, 5.023], [1.751, 5.161, 0.699], [7.178, 6.498, 3.978]], "Mo": [[9.074, 6.419, 0.724], [9.168, 7.785, 3.118], [5.504, 9.549, 5.488], [4.878, 7.785, 3.409], [5.97, 1.373, 2.319], [6.904, 8.233, 7.656], [5.362, 3.707, 5.602], [0.3, 7.885, 8.953], [2.92, 9.534, 4.484], [9.44, 9.68, 7.603], [8.106, 4.47, 6.922], [9.021, 6.636, 8.319], [0.237, 5.458, 10.013], [3.524, 5.903, 2.003], [9.879, 10.387, 2.455], [10.155, 10.354, 10.26], [8.553, 9.737, 5.187], [3.292, 0.46, 0.336], [4.474, 8.843, 9.566], [3.691, 2.683, 1.94], [5.584, 9.815, 0.976], [7.519, 2.289, 9.028], [10.567, 2.974, 6.319], [5.888, 4.751, 3.152], [2.477, 7.867, 7.348], [0.649, 8.815, 3.524], [2.229, 6.631, 4.916], [6.765, 7.5, 10.144], [10.131, 2.603, 9.688], [2.628, 2.403, 6.489], [5.609, 3.968, 8.35], [5.65, 6.625, 5.831], [5.484, 1.676, 10.438], [7.201, 9.869, 2.988], [1.989, 9.841, 9.619], [1.661, 2.903, 0.307], [0.144, 8.342, 0.699], [8.018, 0.698, 0.587], [10.531, 4.183, 1.473], [5.388, 5.327, 0.277], [0.473, 0.883, 8.1], [7.046, 10.479, 9.269], [7.792, 3.018, 4.414], [3.069, 3.829, 4.073], [0.288, 5.783, 6.825], [4.174, 1.25, 4.559], [8.62, 1.243, 6.803], [2.583, 7.091, 10.526], [0.21, 8.288, 6.003], [2.863, 8.996, 1.521], [0.579, 4.407, 4.314], [3.125, 10.476, 7.023], [10.491, 1.539, 1.237], [3.038, 1.754, 9.03], [4.573, 6.449, 8.51], [8.676, 6.988, 5.672], [10.078, 2.102, 3.786], [8.278, 4.689, 9.909], [6.724, 0.865, 4.909], [7.963, 3.282, 1.469], [3.207, 4.508, 9.911], [1.31, 3.727, 8.265], [6.784, 7.065, 1.87], [3.312, 5.01, 6.734], [8.31, 9.037, 0.686], [5.386, 1.218, 7.275], [1.697, 0.598, 2.853], [0.771, 6.453, 2.295], [9.007, 5.119, 3.462], [0.258, 0.027, 5.523]]}}, "run_times": ["tight r²SCAN relaxation in our DFT code, 6 runs (100 atoms): 27 to 90 s each on 16 vCPUs (AMD EPYC, Intel Xeon).", "r²SCAN relaxations in our DFT code at a strain of each sign, 20 runs (100 atoms): 47 to 174 s each on 16 vCPUs (AMD EPYC, Intel Xeon)."]}